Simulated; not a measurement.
{"formula": "Pt3CrO8", "space_group": "P6_3mc", "property": "infrared spectrum", "method": {"name": "PBEsol+U (U = 2.8 eV on Cr), from the harmonic vibrations at Γ and the Born charges", "program": "dft", "known_error": "In our tests of r²SCAN on 200 measured infrared and Raman lines of 41 crystals, half of the frequencies were within 1.6% and nine in ten within 7%, soft ones worst, but no intensity was compared with a measurement; none of those tests was on a magnet or was in PBEsol+U."}, "notes": ["By symmetry, the optical modes are 12E2, seen in Raman spectra alone; 8A1 + 11E1, seen in both Raman and infrared spectra; and 3A2 + 9B1 + 3B2, seen in neither.", "Only a few kinds of bond are examined in naming a mode's motion, so it may also stretch others.", "The lines are at their harmonic, transverse frequencies. Stability away from Γ wasn't calculated. Intensities are areas, averaged over directions and for a mole of the formula as it's written. A relative one has the largest as 100, and is null where symmetry forbids the line. Brackets give the direction of the field that is absorbed. Only the main shares of the kinetic energy are given.", "HSE06, or a U, can also open a gap in a crystal that is really a metal, and an insulator's response then doesn't apply to it.", "The remaining notes are on the crystal's structure and ground state.", "Without a U, r²SCAN can turn an insulating oxide or halide with moments into a metal.", "r²SCAN can give a metal moments that are too large, or that the real one lacks, and can choose the wrong order."], "caution": "Some of these results are doubtful; see the notes after them.", "structure": {"cell": {"a": 6.091, "c": 8.601}, "sites": [["Pt", "6c", 0.1678, 0.8322, 0], ["Cr", "2b", "1/3", "2/3", 0.2881], ["O", "2a", 0, 0, 0.1124], ["O", "2b", "1/3", "2/3", 0.8863], ["O", "6c", 0.1683, 0.8317, 0.3861], ["O", "6c", 0.4754, 0.5246, 0.1339]], "relaxed_in": "r²SCAN", "starting_structure": "a calculated one from the Alexandria database"}, "values": {"infrared_active_lines": 19, "strongest_line_cm-1": null}, "ground_state": {"method": "r²SCAN", "program": "dft", "energy_above_hull_meV_per_atom": 106, "magnetic_order": "ferromagnetic", "kind_of_order_is_decided_in_this_method": false}, "notes_on_the_results": {"notes": ["In r²SCAN the gap is under 0.3 eV, so the crystal was relaxed again in PBEsol+U, with a U of 2.8 eV on Cr. These results are for that crystal, and the structure that is given is the one from which it began. The new cell is 0.4% larger, and its gap on the k-mesh is 0.14 eV. In PBEsol+U the least direct gap is only 0.14 eV, under our limit of 0.3 eV, below which the response to a field may not be converged. So the spectrum's numbers are only as calculated, and none but the number of lines counts as a value.", "The Born charges, as means over directions and each element's atoms, are 2.41 for Pt, 2.89 for Cr and −1.27 for O. A line's dipole needn't follow from the mean Born charges, since their principal values run from 1.50 to 3.64 for Pt, from 2.27 to 4.15 for Cr and from −2.77 to 0.59 for O.", "The crystal has no gap in r²SCAN, and a separate run found one of 0.84 eV in HSE06. That gap is without spin–orbit coupling, which could narrow or close it.", "The remaining notes are on the crystal's structure and ground state.", "The magnetic order is undecided, since the lowest states are too close to rank with confidence.", "The Cr ions lie on a symmetry axis and, by a rough count from the net moment, may have their d level partly filled, and no run started from a Jahn–Teller distortion that alternates from ion to ion. So r²SCAN could have missed a gap that needs such a distortion, or an order of the orbitals or charges."]}, "run_times": {"this_property": ["r²SCAN+U single point, 8 runs (24 atoms, spin-polarised): from 18 s (3×3×3 k-mesh, light settings) to 54 s (48 k-points) on 4 vCPUs, summing to 4.5 min.", "r²SCAN+U single point, 2 runs (24 atoms, spin-polarised): 18 s (180 k-points) and 22 s (6×6×6 k-mesh) on 16 vCPUs.", "r²SCAN+U search for the lowest filling of the orbitals, 2 runs (24 atoms, 18 k-points, spin-polarised, light settings): 28 s to 1.8 min each on 4 vCPUs (Intel Xeon).", "r²SCAN+U relaxation (24 atoms, 180 k-points, spin-polarised, 6 steps): 39 s on 16 vCPUs (AMD EPYC).", "PBEsol+U single point, 14 runs (24 atoms, spin-polarised): from 12 s (3×3×3 k-mesh, light settings) to 48 s (6×6×6 k-mesh) on 4 vCPUs (Intel Xeon), summing to 6.5 min.", "PBEsol+U search for the lowest filling of the orbitals, 2 runs (24 atoms, 18 k-points, spin-polarised, light settings): 20 to 63 s each on 4 vCPUs (Intel Xeon).", "PBEsol+U relaxation (24 atoms, 180 k-points, spin-polarised, 6 steps): 53 s on 16 vCPUs (Intel Xeon).", "PBEsol+U single point with band energies, 2 runs (24 atoms, 180 k-points, spin-polarised): 21 s (bands at 39 k-points) and 23 s (bands at 70 k-points) on 16 vCPUs (AMD EPYC).", "PBEsol+U DFPT Γ-point phonons, permittivity and Born charges with their ground state (24 atoms, 180 k-points, 320-point k-mesh for the density and further k-points of its own for the field's response, spin-polarised): 4.7 min on 32 vCPUs (AMD EPYC).", "Together these used 4.3 vCPU-hours."]}}